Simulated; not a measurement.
{"formula": "Sr2BiPtO6", "space_group": "C2/m", "property": "effective masses", "method": {"name": "r²SCAN without spin–orbit coupling or phonons, as the bare bands' conductivity masses, averaged over each edge's carriers at 300 K", "program": "The DFT code and BoltzTraP2 26.3.1"}, "notes": ["A carrier's mass is the harmonic mean over directions.", "The distance to the next band is the least at one k-point, among the states within 0.1 eV of the edge.", "The masses are averaged over magnetic domains.", "Spin–orbit coupling on its heavy atoms can change the masses markedly.", "The moments are held in their order, which a real crystal may have lost at 300 K. Another order, even of nearly the same energy, can halve or double a heavy mass.", "The remaining notes are on the crystal's structure and ground state.", "With spin–orbit coupling a gap in r²SCAN is usually too narrow, so it needn't be nearer the real one than the gap without.", "The magnetic orders were compared without spin–orbit coupling, which is strong on Pt, and can change which is lowest.", "r²SCAN can choose the wrong magnetic order, or give one to a crystal that really has none."], "caution": "Some of these results are doubtful; see the notes after them.", "values": {"electron_mass_mₑ": 12, "electron_masses_by_direction_mₑ": {"along b": 8.4, "at 3° from the normal to the ab plane": 9.7, "at 3° from a": 26}, "electron_density_of_states_mass_mₑ": 11, "effective_density_of_conduction_states_at_300_K_per_cm3": 9.1e+20, "distance_to_the_next_conduction_band_of_its_spin_eV": 0.86, "hole_mass_mₑ": 2.5, "hole_masses_by_direction_mₑ": {"along c": 1.5, "along b": 2.0, "normal to the bc plane": 25}, "hole_density_of_states_mass_mₑ": 5.6, "effective_density_of_valence_states_at_300_K_per_cm3": 3.3e+20, "distance_to_the_next_valence_band_of_its_spin_eV": 0.0}, "structure": {"cell": {"a": 11.407, "b": 5.572, "c": 5.001, "beta": 109.95}, "sites": [["Sr", "4i", 0.2662, 0, 0.7908], ["Bi", "2a", 0, 0, 0], ["Pt", "2d", 0, 0.5, 0.5], ["O", "4i", 0.1816, 0, 0.2711], ["O", "8j", 0.0794, 0.2601, 0.7868]], "relaxed_in": "r²SCAN", "starting_structure": "a calculated one from the Alexandria database"}, "ground_state": {"method": "r²SCAN", "program": "dft", "energy_above_hull_meV_per_atom": 61, "magnetic_order": "antiferromagnetic"}, "notes_on_the_results": {"notes": ["The gap of these bands, 0.56 eV, is well under HSE06's, 1.72, but HSE06 can overstate the gaps of such compounds, so either may be the nearer.", "The real crystal may be a metal, without these band edges.", "The magnetic cell is twice as large as the crystal's primitive cell. That folds the bands, so the next band can be the same one, brought from another wavevector.", "The remaining notes are on the crystal's structure and ground state.", "Without a U, the gap in r²SCAN of a compound with moments on an open d shell can be several times too narrow."], "on_the_method": {"known_error": "We have no test on magnets or on bands as narrow as its electrons', whose masses depend strongly on the functional, and whose real carriers often hop as small polarons."}}, "run_times": {"this_property": ["r²SCAN single point with band energies, 6 runs (20 atoms, 140 k-points, spin-polarised): from 21 s (bands at 1 k-point) to 65 s (bands at 320 k-points) on 16 vCPUs (AMD EPYC), summing to 4.3 min.", "BoltzTraP2, band interpolation and Boltzmann transport (20 atoms, 12 bands, 610 irreducible k-points): 9 s on 4 vCPUs (Intel Xeon).", "Together these used 70 vCPU-minutes."]}}